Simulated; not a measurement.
{"formula": "VNi15Sn4", "space_group": "P4/mmm", "property": "optical response and colour of a metal", "method": {"name": "r²SCAN", "program": "dft", "known_error": "In our tests on 21 metals, its reflectance near 633 nm missed the measured one by 4 percentage points in the median, but by 19 to 28 in copper, TiN and AuAl₂, and in an earlier test by 38 in VN."}, "notes": ["The spectrum is that of independent particles, without local fields or spin–orbit coupling. The free electrons' damping isn't calculated, but taken as 0.1 eV. The transitions between bands are smeared by 0.1 eV, and their lifetimes, which would smooth peaks and dips, are left out.", "A reflectance is a flat surface's at normal incidence, and the colour is that of its mirror reflection in daylight. They and ε are means over polarisations. The film is free-standing and has that mean ε, and the sunlight is AM1.5G. The sphere is far smaller than the wavelength, and a value for a range is a mean over photon energy.", "The lowest plasmon is taken as the first energy at which ε₁ rises through zero with an ε₂ under 2, or under 5 if that zero is sharp. The strongest peak of energy loss can lie far higher. Over 8 eV ε₁ often grazes zero, so the plasmon can be many eV wide, and another zero could have counted. Its energy hasn't been tested against measurement."], "structure": {"cell": {"a": 3.662, "c": 18.187}, "sites": [["V", "1a", 0, 0, 0], ["Ni", "1c", 0.5, 0.5, 0], ["Ni", "2e", 0, 0.5, 0.5], ["Ni", "2h", 0.5, 0.5, 0.1928], ["Ni", "2h", 0.5, 0.5, 0.3973], ["Ni", "4i", 0, 0.5, 0.0896], ["Ni", "4i", 0, 0.5, 0.2956], ["Sn", "2g", 0, 0, 0.1948], ["Sn", "2g", 0, 0, 0.3984]], "relaxed_in": "r²SCAN", "starting_structure": "a calculated one from the Alexandria database"}, "values": {"unscreened_plasma_energy_of_free_electrons_eV": 1.82, "least_unscreened_plasma_energy_over_polarisations_eV": 1.37, "polarisation_of_plasmon_and_onset": "across c", "lowest_plasmon_eV": 16.34, "interband_onset_eV": null, "reflectance_percent": {"450 nm": 56, "550 nm": 65, "633 nm": 67, "650 nm": 68}, "permittivity_at_633_nm": {"ε1": -11, "ε2": 24}, "interband_ε2": {"0.5 eV": 51, "0.75 eV": 77, "1 eV": 78, "1.25 eV": 65, "1.5 eV": 47, "2 eV": 24, "3 eV": 11, "5 eV": 7.4}, "plasmonic_quality_−ε1/ε2_at_633_nm": 0.47, "colour_CIELAB": {"L*": 84, "a*": -1, "b*": 8, "C*": 8}, "sunlight_absorbed_by_an_opaque_piece_percent": 34, "daylight_through_a_10_nm_film_percent": 21, "width_of_hyperbolic_range_eV": 0.0, "absorption_of_a_small_sphere_in_water_um2_per_um3": {"400 to 700 nm": 17, "700 to 1350 nm": 2.7}, "mean_interband_ε2_from_800_to_2500_nm": 67}, "ground_state": {"method": "r²SCAN", "program": "dft", "energy_above_hull_meV_per_atom": 4, "magnetic_order": "none"}, "notes_on_the_results": {"notes": ["The free electrons' plasma energy is 1.82 eV (2.0 across c and 1.4 along c). The plasmon is given for light polarised across c, where the crystal conducts best. That polarisation's ε₁ first rises through zero at 0.21 eV, but with an ε₂ of 70 that is too damped to count as a plasmon. The lowest zero that is sharp, or has little loss, is the plasmon at 16.34 eV.", "Up to 8 eV, the mean ε₂ of the transitions between bands has a local peak of 83 at 0.9 eV. For light polarised across c, the ε₂ of the transitions between bands is already over 1 at 0.3 eV, the lowest energy that is looked at, so no onset is given. A clear window, in which it stays under 1 just above the plasmon, is looked for only where the plasmon lies under 5 eV.", "At 633 nm, depending on the polarisation, it reflects 69% across c and 64% along c, a contrast of 5 points.", "The absorption of a small sphere of it in water has no strong, clear peak between 0.5 and 5 eV, but rises to 59 μm² per μm³ by 5 eV. The sphere's plasmon needs ε₁ near −3.5 and a small ε₂.", "From 4.66 eV to 4.81 eV, ε₁ is negative for one polarisation and positive for another, and that is the widest of several such stretches. But to count as hyperbolic it has to be larger in size than ε₂ in both, and no such range is 0.05 eV wide. Within that stretch it comes nearest at 4.71 eV, where ε is 0.40 + 8.1i across c and −0.52 + 9.0i along c."]}, "run_times": {"this_property": ["r²SCAN single point with independent-particle optics (20 atoms, 288 k-points, 331 bands, k·p interpolation between the k-points): 6.0 min on 4 vCPUs (AMD EPYC)."]}}